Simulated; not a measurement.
{"formula": "La2Pd3AuAs4", "space_group": "P-4m2", "property": "optical response and colour of a metal", "method": {"name": "r²SCAN", "program": "dft", "known_error": "In our tests on 21 metals, its reflectance near 633 nm missed the measured one by 4 percentage points in the median, but by 19 to 28 in copper, TiN and AuAl₂, and in an earlier test by 38 in VN."}, "notes": ["The spectrum is that of independent particles, without local fields or spin–orbit coupling. The free electrons' damping isn't calculated, but taken as 0.1 eV. The transitions between bands are smeared by 0.1 eV, and their lifetimes, which would smooth peaks and dips, are left out.", "A reflectance is a flat surface's at normal incidence, and the colour is that of its mirror reflection in daylight. They and ε are means over polarisations. The film is free-standing and has that mean ε, and the sunlight is AM1.5G. The sphere is far smaller than the wavelength, and a value for a range is a mean over photon energy.", "r²SCAN misplaces the f levels of La, so the transitions from or to them are unreliable.", "The lowest plasmon is taken as the first energy at which ε₁ rises through zero with an ε₂ under 2, or under 5 if that zero is sharp. The strongest peak of energy loss can lie far higher. Over 8 eV ε₁ often grazes zero, so the plasmon can be many eV wide, and another zero could have counted. Its energy hasn't been tested against measurement."], "structure": {"cell": {"a": 4.513, "c": 9.896}, "sites": [["La", "2g", 0, 0.5, 0.2542], ["Pd", "1a", 0, 0, 0], ["Pd", "2g", 0, 0.5, 0.6127], ["Au", "1b", 0.5, 0.5, 0], ["As", "1c", 0.5, 0.5, 0.5], ["As", "1d", 0, 0, 0.5], ["As", "2g", 0, 0.5, 0.863]], "relaxed_in": "r²SCAN", "starting_structure": "a calculated one from the Alexandria database"}, "values": {"unscreened_plasma_energy_of_free_electrons_eV": 3.52, "least_unscreened_plasma_energy_over_polarisations_eV": 2.53, "polarisation_of_plasmon_and_onset": "across c", "lowest_plasmon_eV": 13.27, "interband_onset_eV": null, "reflectance_percent": {"450 nm": 48, "550 nm": 47, "633 nm": 46, "650 nm": 45}, "permittivity_at_633_nm": {"ε1": 3.6, "ε2": 15}, "interband_ε2": {"0.5 eV": 52, "0.75 eV": 39, "1 eV": 33, "1.25 eV": 19, "1.5 eV": 14, "2 eV": 15, "3 eV": 12, "5 eV": 7.5}, "colour_CIELAB": {"L*": 74, "a*": -1, "b*": -1, "C*": 2}, "sunlight_absorbed_by_an_opaque_piece_percent": 46, "daylight_through_a_10_nm_film_percent": 28, "width_of_hyperbolic_range_eV": 0.0, "absorption_of_a_small_sphere_in_water_um2_per_um3": {"400 to 700 nm": 16, "700 to 1350 nm": 7.7}, "mean_interband_ε2_from_800_to_2500_nm": 31}, "ground_state": {"method": "r²SCAN", "program": "dft", "energy_above_hull_meV_per_atom": 23, "magnetic_order": "none"}, "notes_on_the_results": {"notes": ["The free electrons' plasma energy is 3.52 eV (3.9 across c and 2.5 along c). The plasmon is given for light polarised across c, where the crystal conducts best. That polarisation's ε₁ first rises through zero at 1.62 eV, but with an ε₂ of 16 that is too damped to count as a plasmon. The lowest zero that is sharp, or has little loss, is the plasmon at 13.27 eV.", "For light polarised across c, the ε₂ of the transitions between bands is already over 1 at 0.3 eV, the lowest energy that is looked at, so no onset is given. A clear window, in which it stays under 1 just above the plasmon, is looked for only where the plasmon lies under 5 eV.", "At 633 nm, depending on the polarisation, it reflects 48% across c and 41% along c, a contrast of 6 points by the unrounded values.", "The absorption of a small sphere of it in water has no strong, clear peak between 0.5 and 5 eV, but rises to 54 μm² per μm³ by 5 eV. The sphere's plasmon needs ε₁ near −3.5 and a small ε₂.", "From 5.52 eV to 7.03 eV, ε₁ is negative for one polarisation and positive for another, and that is the widest of several such stretches. But to count as hyperbolic it has to be larger in size than ε₂ in both, and no such range is 0.05 eV wide. Within that stretch it comes nearest at 6.48 eV, where ε is −0.92 + 6.4i across c and 1.0 + 6.8i along c."]}, "run_times": {"this_property": ["r²SCAN single point with independent-particle optics (10 atoms, 294 k-points, 147-point k-mesh for the optics, 176 bands, k·p interpolation between the k-points): 1.9 min on 4 vCPUs (AMD EPYC)."]}}